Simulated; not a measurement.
{"material": "amorphous Ti₀.₅Y₀.₅O₁.₂₇N₀.₃₂ on monolayer MoS₂", "family": "amorphous insulators on monolayer channels", "design": {"channel": "MoS2", "host": "Y", "guest": "Ti", "share": 0.5, "nitrogen": 0.2}, "what": "one periodic stack of amorphous Ti₀.₅Y₀.₅O₁.₂₇N₀.₃₂ and monolayer MoS₂, with two interfaces", "formula": "Mo12Ti22Y22H8N14O60S24", "method": "A stack is periodic, with one perfect trigonal prismatic sheet of 12 formula units between the two faces of a film of the insulator. The film was melted and quenched alone by the learned potential PET-MAD, with every mass set to 25 u, and four hydrogens on each face, which extra anions balance (two H₂O in an oxide). Restraints kept it within 21 Å, the anions apart, and each hydrogen on an anion near its face. That potential, with D3's dispersion, laid the sheet on the film and set the stack's height. Then r²SCAN+rVV10 relaxed its atoms for up to about eight steps at Γ, and r²SCAN at one other k-point lined up the sheet and the film's middle by the potentials at their atoms. The insulator's edges are medians over 6 cells of the glass alone, which PET-MAD quenched and r²SCAN relaxed. They are from PBE0 with 1/ε∞ of exact exchange, in one snapshot of PET-MAD's zero-point and 300 K vibrations. The sheet is cut from the 2H crystal, as r²SCAN+rVV10 relaxes that. Its edges are the free sheet's in HSE06, each moved as spin–orbit coupling moves r²SCAN's. The code is our DFT code, but for the crystal, the spin–orbit shifts and the glass's ε∞, which are VASP's.", "check_against_measurements": {"summary": "This method failed its check, against 20 barriers for holes by photoemission on MoS₂ and WS₂ of one or more layers. A change of insulator was 1.31 eV off (root mean square), where 0.5 was allowed and predicting no change gives 1.28. The values were 1.0 eV off, and the worst, one each of TiO₂ and ZnO, 2.5 eV. Three changes of channel on silica were 0.95 eV off, against 0.57. Six conduction edges by internal photoemission were from 0.4 eV too low to 1.4 eV too high. These figures are from before hydrogen was tethered to the anions in the melt. The channel's gap, which the barrier for electrons subtracts, is unchecked, as are the density, the permittivity and the bonds.", "properties": {}}, "caveats": ["The barriers rest on the dipoles of the film's faces, which the potential and the assumed amount of hydrogen set, and the standard errors leave that out. The potential feels no long-range field, and nothing keeps a film unpolarised. So a stack's barriers are for the film's middle, between faces whose own can differ by 2 eV. An insulator that is grown on a sheet may meet it quite differently, and its screening of the sheet's gap isn't included.", "A stack has a gap if r²SCAN gives it over 0.3 eV at its one k-point. The others are averaged in, and the mean is unsound if they are the majority.", "By our own rule, a cell is partly crystallised if its cations' strongest Bragg peak is over half a perfect crystal's. Glassy ones have 0.15 to 0.4 of it, and some lie between.", "The hybrid's gaps of these glasses can miss those of real films by about 2 eV either way. Silica's is 9.9 eV against a measured 8.9 (Afanas'ev and Stesmans, 2000).", "The quick quench leaves defects in some films, such as molecules of water, or silicon with under four anions."], "against_photoemission": "This very pair wasn't compared. In the check's TiO₂ on monolayer MoS₂, the barrier for holes is within 0.1 eV of one group's measured value. In the check's TiO₂ on multilayer MoS₂, the barrier for holes is 2.49 eV above one group's measured value. Those two groups' measurements conflict by about 2.5 eV, once the calculated change with thickness is allowed for. Nitrogen moves the valence edge, and this design may miss by another amount.", "this_stack": {"electron_barrier_ev": 1.997, "hole_barrier_ev": 0.158, "r2scan_gap_at_one_k_point_ev": 1.414}, "mean_of_all_stacks": {"electron_barrier_ev": 2.065, "hole_barrier_ev": 0.09, "percent_with_a_gap": 100.0}, "partly_crystallised": false, "strongest_bragg_peak_of_the_cations": 0.24, "closest_pair_across_without_hydrogen": {"atoms": "S–O", "angstrom": 2.94}, "hydrogens_on_no_anion": 0, "oxygens_with_two_or_more_hydrogens": 1, "quench_ps": 14.1, "structure_from_learned_potential": {"lattice_angstrom": [[11.0, 0.0, 0.0], [-5.5, 9.526, 0.0], [0.0, 0.0, 24.297]], "sites_fractional": [["Mo", 0.1747, 0.6899, 0.0557], ["S", 0.8417, 0.3582, 0.9911], ["S", 0.8414, 0.3563, 0.119], ["Mo", 0.3413, 0.0228, 0.055], ["S", 0.0067, 0.6891, 0.9931], ["S", 0.0077, 0.6906, 0.1198], ["Mo", 0.1759, 0.1889, 0.0536], ["S", 0.8435, 0.857, 0.9897], ["S", 0.8401, 0.8568, 0.118], ["Mo", 0.3398, 0.5214, 0.0534], ["S", 0.0103, 0.1915, 0.9901], ["S", 0.0091, 0.1892, 0.1177], ["Mo", 0.5075, 0.8586, 0.0541], ["S", 0.1734, 0.5244, 0.9906], ["S", 0.1758, 0.5225, 0.1188], ["Mo", 0.5079, 0.356, 0.0538], ["S", 0.175, 0.0211, 0.9905], ["S", 0.1752, 0.0243, 0.1186], ["Mo", 0.676, 0.6904, 0.053], ["S", 0.3421, 0.3556, 0.9892], ["S", 0.3409, 0.3555, 0.1175], ["Mo", 0.8417, 0.023, 0.0536], ["S", 0.5065, 0.6905, 0.9895], ["S", 0.5087, 0.692, 0.1152], ["Mo", 0.6746, 0.1901, 0.0547], ["S", 0.3411, 0.8568, 0.9918], ["S", 0.3424, 0.8576, 0.1193], ["Mo", 0.8407, 0.5233, 0.0556], ["S", 0.5079, 0.1884, 0.9903], ["S", 0.5081, 0.1907, 0.1187], ["Mo", 0.0082, 0.8567, 0.0552], ["S", 0.6755, 0.5227, 0.9901], ["S", 0.673, 0.5244, 0.118], ["Mo", 0.0087, 0.3571, 0.0546], ["S", 0.6736, 0.0236, 0.9903], ["S", 0.6752, 0.0234, 0.1181], ["Ti", 0.6293, 0.6923, 0.5133], ["Ti", 0.8963, 0.1152, 0.3743], ["Y", 0.7703, 0.5965, 0.3027], ["O", 0.1226, 0.7612, 0.6916], ["N", 0.0653, 0.6931, 0.4393], ["O", 0.442, 0.7833, 0.2758], ["O", 0.3699, 0.7359, 0.7612], ["O", 0.125, 0.1426, 0.8272], ["O", 0.5507, 0.1125, 0.7546], ["Y", 0.278, 0.0916, 0.4837], ["N", 0.2313, 0.5545, 0.6599], ["O", 0.2658, 0.4487, 0.8649], ["O", 0.3308, 0.996, 0.3569], ["O", 0.8396, 0.1712, 0.8736], ["O", 0.1422, 0.428, 0.4183], ["Ti", 0.1412, 0.6573, 0.6399], ["Ti", 0.7308, 0.9885, 0.4904], ["O", 0.9186, 0.891, 0.7634], ["O", 0.9772, 0.2342, 0.5906], ["O", 0.6282, 0.1556, 0.4015], ["O", 0.4763, 0.2862, 0.4734], ["O", 0.5405, 0.6828, 0.8467], ["O", 0.1432, 0.8646, 0.8029], ["O", 0.9268, 0.3873, 0.5038], ["O", 0.7414, 0.5425, 0.6626], ["Y", 0.5538, 0.4717, 0.4189], ["Ti", 0.7333, 0.2835, 0.3525], ["Ti", 0.0547, 0.6721, 0.8287], ["O", 0.9035, 0.9296, 0.3732], ["O", 0.8715, 0.4601, 0.266], ["O", 0.4539, 0.55, 0.2239], ["O", 0.0372, 0.8082, 0.5427], ["O", 0.659, 0.0495, 0.6438], ["Ti", 0.4801, 0.2717, 0.2952], ["Ti", 0.1555, 0.746, 0.515], ["O", 0.9772, 0.5427, 0.6053], ["O", 0.5279, 0.823, 0.562], ["O", 0.7667, 0.6658, 0.3889], ["Y", 0.1481, 0.2921, 0.6471], ["Y", 0.5484, 0.5214, 0.6886], ["Y", 0.4729, 0.3769, 0.5578], ["Ti", 0.2569, 0.5496, 0.7381], ["N", 0.4445, 0.5731, 0.3718], ["Y", 0.8164, 0.6017, 0.5785], ["Y", 0.1724, 0.0593, 0.3339], ["O", 0.8521, 0.423, 0.4074], ["Y", 0.4698, 0.9866, 0.5819], ["N", 0.8736, 0.6023, 0.8623], ["O", 0.6688, 0.1093, 0.527], ["Y", 0.3385, 0.677, 0.8551], ["O", 0.6558, 0.7133, 0.3011], ["O", 0.3797, 0.0013, 0.6598], ["Ti", 0.9636, 0.7841, 0.4009], ["Y", 0.6939, 0.8614, 0.6229], ["O", 0.743, 0.0277, 0.759], ["O", 0.1006, 0.0965, 0.514], ["O", 0.433, 0.9409, 0.8465], ["O", 0.5853, 0.4285, 0.2486], ["O", 0.2604, 0.7717, 0.5846], ["Y", 0.3326, 0.9237, 0.7455], ["Y", 0.3453, 0.607, 0.5673], ["Ti", 0.0245, 0.496, 0.4436], ["O", 0.9101, 0.5691, 0.7549], ["O", 0.37, 0.4734, 0.7501], ["Ti", 0.7105, 0.8124, 0.3696], ["N", 0.6998, 0.5802, 0.4975], ["Y", 0.6889, 0.8093, 0.7828], ["N", 0.1674, 0.7109, 0.8889], ["Ti", 0.9983, 0.9528, 0.5686], ["O", 0.1276, 0.9559, 0.4182], ["Ti", 0.431, 0.674, 0.4305], ["O", 0.8714, 0.2469, 0.3336], ["O", 0.8181, 0.3254, 0.7983], ["Y", 0.4574, 0.4575, 0.833], ["O", 0.8326, 0.3035, 0.6893], ["Ti", 0.9497, 0.4251, 0.7486], ["O", 0.0898, 0.1995, 0.3545], ["N", 0.1162, 0.5431, 0.7963], ["Y", 0.0684, 0.2774, 0.509], ["O", 0.3846, 0.31, 0.6497], ["O", 0.3589, 0.2921, 0.3577], ["O", 0.8737, 0.8102, 0.6226], ["Ti", 0.252, 0.8477, 0.4065], ["O", 0.2477, 0.4713, 0.2989], ["Y", 0.9014, 0.7312, 0.7032], ["O", 0.0048, 0.7702, 0.3318], ["Y", 0.6958, 0.2926, 0.4789], ["O", 0.3086, 0.9045, 0.4848], ["O", 0.6437, 0.4044, 0.3492], ["N", 0.1138, 0.0668, 0.6276], ["O", 0.2385, 0.0739, 0.7292], ["Ti", 0.1039, 0.0058, 0.7826], ["Ti", 0.6952, 0.1235, 0.7152], ["Ti", 0.2943, 0.1119, 0.6465], ["O", 0.2585, 0.3766, 0.5664], ["O", 0.6594, 0.5695, 0.7744], ["Ti", 0.7442, 0.4763, 0.8104], ["N", 0.8086, 0.912, 0.5377], ["O", 0.5669, 0.6086, 0.593], ["O", 0.3198, 0.1504, 0.2652], ["O", 0.0764, 0.3399, 0.7368], ["Y", 0.0632, 0.2989, 0.833], ["N", 0.5889, 0.3407, 0.846], ["O", 0.3664, 0.1253, 0.5687], ["O", 0.6438, 0.7478, 0.6995], ["Y", 0.6284, 0.16, 0.8433], ["Ti", 0.4434, 0.6308, 0.2903], ["Ti", 0.2454, 0.3907, 0.3601], ["O", 0.5889, 0.184, 0.2943], ["O", 0.6769, 0.3613, 0.5655], ["O", 0.1831, 0.593, 0.5049], ["Y", 0.5067, 0.9647, 0.3299], ["N", 0.4411, 0.5624, 0.4882], ["N", 0.629, 0.8117, 0.4437], ["N", 0.3655, 0.7839, 0.3917], ["Y", 0.8221, 0.2945, 0.5992], ["N", 0.8784, 0.1275, 0.4483], ["O", 0.7087, 0.9714, 0.3464], ["H", 0.825, 0.3979, 0.2354], ["H", 0.484, 0.614, 0.1929], ["H", 0.9517, 0.4487, 0.2749], ["H", 0.5315, 0.4692, 0.2297], ["H", 0.8351, 0.1175, 0.9056], ["H", 0.8584, 0.5982, 0.9035], ["H", 0.1642, 0.7784, 0.9165], ["H", 0.3553, 0.9271, 0.8696]]}, "structure_after_r2scan": {"lattice_angstrom": [[11.0, 0.0, 0.0], [-5.5, 9.526, 0.0], [0.0, 0.0, 24.297]], "sites_fractional": [["Mo", 0.1795, 0.7122, 0.0571], ["S", 0.8461, 0.3801, 0.992], ["S", 0.8456, 0.379, 0.1207], ["Mo", 0.3457, 0.0462, 0.0571], ["S", 0.0125, 0.7127, 0.9935], ["S", 0.0122, 0.7128, 0.1213], ["Mo", 0.1795, 0.2121, 0.0556], ["S", 0.8472, 0.8799, 0.991], ["S", 0.8444, 0.8794, 0.12], ["Mo", 0.345, 0.5444, 0.0557], ["S", 0.014, 0.214, 0.9916], ["S", 0.0124, 0.2118, 0.12], ["Mo", 0.5122, 0.8808, 0.0559], ["S", 0.1788, 0.5463, 0.9922], ["S", 0.1802, 0.5451, 0.121], ["Mo", 0.5123, 0.379, 0.0561], ["S", 0.1794, 0.0448, 0.9919], ["S", 0.1787, 0.0466, 0.1209], ["Mo", 0.6798, 0.7132, 0.0549], ["S", 0.3465, 0.3785, 0.9912], ["S", 0.3444, 0.3772, 0.1198], ["Mo", 0.8456, 0.0461, 0.0554], ["S", 0.511, 0.7131, 0.9911], ["S", 0.5134, 0.7144, 0.118], ["Mo", 0.679, 0.213, 0.0563], ["S", 0.3451, 0.8803, 0.9929], ["S", 0.3466, 0.8798, 0.1213], ["Mo", 0.8454, 0.5459, 0.0567], ["S", 0.5118, 0.2117, 0.992], ["S", 0.5129, 0.2135, 0.121], ["Mo", 0.0123, 0.8797, 0.0567], ["S", 0.6792, 0.5451, 0.9915], ["S", 0.6786, 0.5474, 0.1202], ["Mo", 0.013, 0.3797, 0.0564], ["S", 0.6776, 0.0466, 0.9916], ["S", 0.6796, 0.0464, 0.1203], ["Ti", 0.6328, 0.6905, 0.5121], ["Ti", 0.8846, 0.104, 0.3696], ["Y", 0.7563, 0.5832, 0.2999], ["O", 0.1256, 0.7542, 0.6914], ["N", 0.0465, 0.6732, 0.4428], ["O", 0.4396, 0.7833, 0.2755], ["O", 0.3722, 0.7316, 0.76], ["O", 0.1298, 0.1408, 0.8259], ["O", 0.5553, 0.1094, 0.7524], ["Y", 0.279, 0.081, 0.4792], ["N", 0.2319, 0.5484, 0.6586], ["O", 0.2746, 0.4462, 0.8642], ["O", 0.3165, 0.9928, 0.3653], ["O", 0.8465, 0.1695, 0.8744], ["O", 0.1364, 0.4118, 0.4177], ["Ti", 0.1436, 0.6526, 0.6383], ["Ti", 0.7353, 0.9858, 0.4879], ["O", 0.925, 0.8852, 0.7643], ["O", 0.9786, 0.2281, 0.5906], ["O", 0.6175, 0.1418, 0.4023], ["O", 0.4773, 0.2814, 0.4732], ["O", 0.5482, 0.6808, 0.8459], ["O", 0.1553, 0.864, 0.8046], ["O", 0.9209, 0.3724, 0.5045], ["O", 0.7499, 0.5372, 0.6633], ["Y", 0.5505, 0.4699, 0.4195], ["Ti", 0.7201, 0.2721, 0.3534], ["Ti", 0.0635, 0.6711, 0.8294], ["O", 0.8921, 0.9203, 0.3633], ["O", 0.856, 0.4467, 0.264], ["O", 0.447, 0.5487, 0.2202], ["O", 0.0378, 0.8019, 0.5444], ["O", 0.6633, 0.0474, 0.643], ["Ti", 0.4604, 0.2593, 0.3001], ["Ti", 0.1484, 0.7325, 0.5156], ["O", 0.9801, 0.5419, 0.6022], ["O", 0.5289, 0.8126, 0.5637], ["O", 0.7558, 0.6579, 0.3835], ["Y", 0.1505, 0.2871, 0.6469], ["Y", 0.5554, 0.5158, 0.687], ["Y", 0.4678, 0.3642, 0.5577], ["Ti", 0.2609, 0.5437, 0.7364], ["N", 0.4639, 0.5921, 0.3688], ["Y", 0.8135, 0.5974, 0.578], ["Y", 0.1395, 0.0268, 0.3352], ["O", 0.8448, 0.4089, 0.4079], ["Y", 0.4707, 0.9784, 0.5809], ["N", 0.8812, 0.603, 0.8632], ["O", 0.6676, 0.0999, 0.5256], ["Y", 0.3464, 0.6746, 0.8524], ["O", 0.6543, 0.7098, 0.2931], ["O", 0.3797, 0.9922, 0.6582], ["Ti", 0.9471, 0.7632, 0.4056], ["Y", 0.6984, 0.8586, 0.6227], ["O", 0.7469, 0.024, 0.7588], ["O", 0.109, 0.0932, 0.5141], ["O", 0.4478, 0.9358, 0.8479], ["O", 0.5625, 0.4148, 0.2518], ["O", 0.2635, 0.7639, 0.5825], ["Y", 0.3371, 0.9176, 0.7434], ["Y", 0.3444, 0.6003, 0.5651], ["Ti", 0.0179, 0.4802, 0.4448], ["O", 0.9181, 0.5709, 0.757], ["O", 0.3784, 0.4731, 0.7482], ["Ti", 0.6967, 0.801, 0.3638], ["N", 0.7103, 0.5872, 0.493], ["Y", 0.6956, 0.8058, 0.7819], ["N", 0.1784, 0.708, 0.8902], ["Ti", 0.0011, 0.9475, 0.568], ["O", 0.0986, 0.9377, 0.4224], ["Ti", 0.4333, 0.6745, 0.4289], ["O", 0.8582, 0.239, 0.3302], ["O", 0.8214, 0.324, 0.7978], ["Y", 0.4653, 0.4554, 0.8309], ["O", 0.8436, 0.302, 0.6891], ["Ti", 0.9548, 0.4256, 0.7485], ["O", 0.0789, 0.1896, 0.3467], ["N", 0.1211, 0.5404, 0.7973], ["Y", 0.0707, 0.2684, 0.5094], ["O", 0.3861, 0.3029, 0.6491], ["O", 0.3528, 0.2935, 0.3628], ["O", 0.8754, 0.8064, 0.6223], ["Ti", 0.2284, 0.8249, 0.4048], ["O", 0.2504, 0.4677, 0.2989], ["Y", 0.907, 0.7281, 0.7025], ["O", 0.0114, 0.7625, 0.3377], ["Y", 0.6905, 0.2821, 0.4789], ["O", 0.2958, 0.8877, 0.4821], ["O", 0.6356, 0.395, 0.35], ["N", 0.1153, 0.0617, 0.627], ["O", 0.2386, 0.0645, 0.7279], ["Ti", 0.1101, 0.0014, 0.7832], ["Ti", 0.702, 0.1215, 0.7139], ["Ti", 0.2952, 0.1048, 0.6449], ["O", 0.26, 0.3716, 0.5657], ["O", 0.6653, 0.565, 0.7743], ["Ti", 0.751, 0.4737, 0.8115], ["N", 0.8124, 0.9106, 0.5367], ["O", 0.5761, 0.5984, 0.5915], ["O", 0.2993, 0.137, 0.2709], ["O", 0.0847, 0.3419, 0.7374], ["Y", 0.0696, 0.2999, 0.8328], ["N", 0.5949, 0.3371, 0.8458], ["O", 0.3657, 0.1165, 0.5668], ["O", 0.6513, 0.7426, 0.6987], ["Y", 0.636, 0.1556, 0.8406], ["Ti", 0.4405, 0.6294, 0.289], ["Ti", 0.2305, 0.3728, 0.3587], ["O", 0.5704, 0.1726, 0.2962], ["O", 0.6765, 0.3577, 0.5646], ["O", 0.1774, 0.5783, 0.5039], ["Y", 0.4903, 0.9564, 0.3328], ["N", 0.4444, 0.5598, 0.4858], ["N", 0.6293, 0.8128, 0.4428], ["N", 0.3445, 0.7657, 0.3898], ["Y", 0.8263, 0.2936, 0.5983], ["N", 0.8801, 0.1203, 0.444], ["O", 0.6933, 0.9616, 0.3444], ["H", 0.7961, 0.3724, 0.2387], ["H", 0.5058, 0.6261, 0.196], ["H", 0.9223, 0.4194, 0.2776], ["H", 0.5119, 0.4585, 0.2324], ["H", 0.8388, 0.1048, 0.9029], ["H", 0.8674, 0.6076, 0.9042], ["H", 0.1732, 0.7828, 0.9131], ["H", 0.3679, 0.9233, 0.8694]]}, "definitions": "The barrier for holes is the channel's valence edge less the insulator's, and that for electrons is the insulator's conduction edge less the channel's. By our own rule, the glass's valence edge passes over one filled level for every 20 anions, which in oxides usually puts it 0.2 to 0.7 eV under the highest, and with nitrogen can put it further. Its conduction edge passes over up to as many empty levels that are spread over fewer than ten atoms.", "run_times": ["r²SCAN and HSE06 on the channel in our DFT code, 2 runs (3 to 12 atoms): 8 to 30 s each on 16 vCPUs (AMD EPYC, Intel Xeon).", "melt, quench and vibrations of the glass with PET-MAD, 6 runs (104 atoms): 1,486 to 3,245 s each on 4 vCPUs (AMD EPYC).", "r²SCAN relaxation of the glass in our DFT code, 6 runs (104 atoms): 222 to 560 s each on 16 vCPUs (AMD EPYC).", "levels of the glass in our DFT code, once with HSE06 and twice with dielectric-dependent PBE0, 6 runs (104 atoms): 264 to 636 s each on 16 vCPUs (AMD EPYC, Intel Xeon).", "melt and quench of the film with PET-MAD, 16 runs (126 atoms): 1,068 to 2,293 s each on 4 vCPUs (AMD EPYC, Intel Xeon).", "relaxation of the sheet on the film with PET-MAD and D3, 16 runs (162 atoms): 354 to 714 s each on 4 vCPUs (AMD EPYC, Intel Xeon).", "r²SCAN+rVV10 relaxation of the stack in our DFT code, 16 runs (162 atoms): 73 to 143 s each on 16 vCPUs (AMD EPYC, Intel Xeon)."]}